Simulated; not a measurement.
{"formula": "Rb4SrCl6", "space_group": "R-3c", "property": "effective masses", "method": {"name": "r²SCAN+rVV10 without spin–orbit coupling or phonons, as the bare bands' conductivity masses, averaged over each edge's carriers at 300 K", "program": "The DFT code and BoltzTraP2 26.3.1", "known_error": "We have no test on bands as narrow as its holes', whose masses depend strongly on the functional, and whose real carriers often hop as small polarons, while in our tests the electrons' masses of 12 semiconductors were 8% off HSE06's."}, "notes": ["A carrier's mass is the harmonic mean over directions.", "The distance to the next band is the least at one k-point, among the states within 0.1 eV of the edge.", "Coordinates of k are in the reciprocal axes of the conventional cell.", "The remaining notes are on the crystal's structure and ground state.", "The gap of a halide in r²SCAN+rVV10 is typically 25 to 35% too narrow, by our tests."], "structure": {"cell": {"a": 12.629, "c": 15.766}, "sites": [["Rb", "6a", 0, 0, 0.25], ["Rb", "18e", 0.374, 0, 0.25], ["Sr", "6b", 0, 0, 0], ["Cl", "36f", 0.0301, 0.1964, 0.3945]], "relaxed_in": "r²SCAN+rVV10", "starting_structure": "a calculated one from the Alexandria database"}, "values": {"electron_mass_mₑ": 0.45, "electron_masses_by_direction_mₑ": {"in the ab plane": 0.45, "along c": 0.43}, "electron_density_of_states_mass_mₑ": 0.44, "effective_density_of_conduction_states_at_300_K_per_cm3": 7.3e+18, "conduction_bottom_at": "Γ", "distance_to_the_next_conduction_band_eV": 1.19, "hole_mass_mₑ": 19, "hole_masses_by_direction_mₑ": {"in the ab plane": 17, "along c": 26}, "hole_density_of_states_mass_mₑ": 21, "effective_density_of_valence_states_at_300_K_per_cm3": 2.5e+21, "valence_top_at": "near k = (0.28, 0.28, 0)", "distance_to_the_next_valence_band_eV": 0.0}, "ground_state": {"method": "r²SCAN+rVV10", "program": "dft", "energy_above_hull_meV_per_atom": 18, "magnetic_order": "none"}, "notes_on_the_results": {"notes": ["The valence band comes within 0.02 eV of its top at Γ too."]}, "run_times": {"this_property": ["r²SCAN+rVV10 single point with band energies, 5 runs (22 atoms, 3×3×3 k-mesh): from 12 s (bands at 16 k-points) to 90 s (bands at 320 k-points) on 16 vCPUs (Intel Xeon), summing to 4.7 min.", "r²SCAN+rVV10 single point with band energies (22 atoms, 3×3×3 k-mesh, bands at 1 k-point): 21 s on 4 vCPUs (Intel Xeon).", "BoltzTraP2, band interpolation and Boltzmann transport (22 atoms, 17 bands, 192 irreducible k-points): 4 s on 4 vCPUs (Intel Xeon).", "Together these used 76 vCPU-minutes."]}}